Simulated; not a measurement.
{"property": "hyperfine couplings of a paramagnetic defect, as ESR and ENDOR would see them", "host": "bixbyite Y₂O₃", "formula": "Y2O3", "defect": "F on a site of O next to N on a site of O", "symbol": "F_O–N_O", "charge": 1, "spin_S": "1/2", "method": "Every coupling is calculated by DFT, and not measured, in the plane-wave PAW program VASP 6.6.1 (a patched build), with the tensors as in Szász, Hornos, Marsman and Gali (Phys. Rev. B 88, 075202). Each is under its method's name: the screened hybrid HSE06; DD-PBE0, an unscreened hybrid with a share of 1/ε∞ = 0.267 of exact exchange (with ε∞ from r²SCAN in our DFT code); the meta-GGA r²SCAN; or the GGA PBEsol. With less exact exchange a trapped carrier tends to spread further. The cell has 160 sites, on r²SCAN's lattice from our DFT code, with the Γ point alone, a cutoff of 400 eV and the PAW files F, N, O and Y_sv. The starting structure and the spin came from an earlier search over sites, shapes and spins, in r²SCAN and HSE06 in our DFT code. HSE06 relaxed it at that spin, aiming at forces under 0.05 eV/Å. Each method was then made self-consistent at that one structure and spin, from HSE06's orbitals. The contact term includes VASP's perturbative term for the core's polarisation at F, N and O, which VASP finds with a GGA's potential in every method. It leaves out the frozen core's polarisation at Y. The calculation is scalar-relativistic, with no spin–orbit coupling, and so has no g shift and no orbital term. It has no vibrations either. Nuclear spins, moments and abundances are from EasySpin's table, after Stone (IAEA INDC(NDS)-0658 and 0650).", "lab_check": "For nuclei other than transition-metal guests' own, the method passed its check against 73 measured couplings of 45 centres: HSE06's median error in a coupling's size was 7%, with 65 within 30%. DD-PBE0's was 7%, r²SCAN's 10% and PBEsol's 19%. HSE06's median error in 16 measured quadrupole couplings' sizes was 8%, and 58 of 71 centres had the point group of their source's model. Signs weren't checked, and many of the measured values were read from abstracts or from others' tables. Another 8 measured centres have no finished calculation.", "known_error": "In tests in HSE06 on a few centres, the largest coupling of the atom with the most spin changed by up to 7% in a cell twice as large (5 centres, in SiC, AlN, Si₃N₄ and HfO₂), by up to 3% with a higher cutoff and finer grids (9 centres), and by under 1% when relaxed further (10). In the first two of those tests, weaker couplings changed by up to 11% and 6%. All of those were at the Γ point. For five more centres in smaller cells of InGaZnO₄, In₂O₃ and ZnO, three of them at a mean-value point, the higher cutoff and finer grids changed none by over 4%. In narrower gaps the spin reaches further, and the errors are larger: for Se⁺ in Si, in PBEsol, 512 sites on a mesh changed the nearest Si's coupling by about 20%, and a weaker one by over a factor of two. Each PAW file was tested on a few small radicals or free ions, against all-electron X2C in PySCF in the same functional, with the coupling's operator by our own code. Each isotope below has VASP's error in a for the worst test with s-like spin, and for the worst with pure p or d spin, whose a comes from polarisation alone, where there was such a test. Those errors are percentages of the all-electron HSE06 value, and a positive one lies on the side away from zero. With p or d spin, much of r²SCAN's and PBEsol's difference from HSE06 in a is this error in the core's treatment, so b and the atoms' spins compare the functionals more fairly. The field gradients weren't tested in that way. Quadrupole couplings of B, Zn, Ga, Ge and In may be somewhat off. Searching 61 defects again, with three times the random moves, found a lower state at 7 of their 183 stable charges (4%).", "definitions": "Couplings are for H = S·A·I, with the state's whole spin S, and include the sign of the isotope's magnetic moment. The isotropic part a is the contact term. The axial part b is half of the dipolar principal value of largest size, so an axial tensor has a + 2b along its axis and a − b across it. At g = 2, 28.0 MHz splits a line by 1 mT. Vzz is the electric field gradient's principal value of largest size, and η is |Vxx − Vyy|/|Vzz|. In the methods other than HSE06, b and Vzz are from the principal values whose axes lie nearest to HSE06's. An atom's spin is the net spin, in electrons, of all the space that is nearer to it than to any other atom, so a vacancy's is shared among its neighbours. The parts by angular momentum are those within its PAW sphere, which misses much of a diffuse orbital and can take in some of a neighbour's. Places are in Å from the defect's middle. They and the axes are in the Cartesian frame of the primitive cell below. A small v is a vacancy.", "structure_in_HSE06": {"in_words": "One F lies on a 4-fold site of O, with 4 Y at 2.33 to 2.53 Å, 4 O at 2.88 to 2.99 Å and 1 N at 2.96 Å. One N lies on a 4-fold site of O, with 4 Y at 2.31 to 2.48 Å, 1 O at 2.95 Å and 1 F at 2.96 Å. Those two atoms are 2.96 Å apart.", "atoms_as_element_x_y_z_spin": ["F -0.29 -1.44 -0.18 0.00", "N 0.29 1.44 0.18 0.86", "Y 1.10 0.16 -1.56 0.00", "Y 1.38 3.22 1.21 0.00", "Y -1.36 -2.57 -1.90 0.00", "Y -1.37 0.21 1.28 0.00", "Y 1.44 -2.19 1.27 0.00", "Y -1.30 2.83 -1.13 0.03", "O 0.08 -0.90 2.63 0.01", "O 0.17 -1.25 -3.03 0.00", "O 2.57 -0.93 -0.28 0.01", "O -0.23 1.64 -2.72 0.02", "O -2.32 -3.63 -0.20 0.00", "O -2.66 1.19 -0.29 0.01", "O 0.08 4.40 -0.30 0.01", "O 2.50 1.55 2.23 0.03"]}, "spin_on_all_atoms_by_element": {"HSE06": {"F": 0.0, "N": 0.86, "O": 0.11, "Y": 0.03}, "DD-PBE0": {"F": 0.0, "N": 0.87, "O": 0.1, "Y": 0.03}, "r²SCAN": {"F": 0.0, "N": 0.84, "O": 0.13, "Y": 0.02}, "PBEsol": {"F": 0.0, "N": 0.78, "O": 0.2, "Y": 0.03}}, "isotopes": {"¹⁴N": {"I": "1", "γ/2π_MHz/T": 3.078, "Q_barn": 0.02044, "natural_abundance_percent": 99.632, "tests_on_radicals": {"with s-like spin": {"all_electron_a_in_HSE06_MHz": 127, "VASP's_error_percent": {"HSE06": 2, "r²SCAN": 13, "PBEsol": 5}}, "with pure p spin": {"all_electron_a_in_HSE06_MHz": 26.2, "VASP's_error_percent": {"HSE06": 6, "r²SCAN": 67, "PBEsol": 22}}, "VASP's_error_in_b_in_HSE06_percent": 3}}, "¹⁹F": {"I": "1/2", "γ/2π_MHz/T": 40.078, "natural_abundance_percent": 100.0, "tests_on_radicals": {"with s-like spin": {"all_electron_a_in_HSE06_MHz": 999, "VASP's_error_percent": {"HSE06": -1, "r²SCAN": 7, "PBEsol": 0}}, "with pure p spin": {"all_electron_a_in_HSE06_MHz": 153, "VASP's_error_percent": {"HSE06": 32, "r²SCAN": 205, "PBEsol": 59}}, "VASP's_error_in_b_in_HSE06_percent": 1}}, "⁸⁹Y": {"I": "1/2", "γ/2π_MHz/T": -2.095, "natural_abundance_percent": 100.0, "tests_on_radicals": {"with pure d spin": "none", "with s-like spin": {"all_electron_a_in_HSE06_MHz": -782, "VASP's_error_percent": {"HSE06": 3, "r²SCAN": 4, "PBEsol": 3}}, "VASP's_error_in_b_in_HSE06_percent": 8}}, "¹⁷O": {"I": "5/2", "γ/2π_MHz/T": -5.774, "Q_barn": -0.0256, "natural_abundance_percent": 0.038, "tests_on_radicals": {"with s-like spin": {"all_electron_a_in_HSE06_MHz": -275, "VASP's_error_percent": {"HSE06": 3, "r²SCAN": 15, "PBEsol": 6}}, "with pure p spin": {"all_electron_a_in_HSE06_MHz": -58.8, "VASP's_error_percent": {"HSE06": 5, "r²SCAN": 69, "PBEsol": 19}}, "VASP's_error_in_b_in_HSE06_percent": 2}}}, "about_the_shells": "No symmetry was imposed on the runs. The approximate point group has those of the crystal's operations that keep the nearby atoms within 0.07 Å (0.2 Å in a flexible network, if its bonds match), and the main spins and their couplings within 15%, in HSE06 or on a mesh if one was run. Spins and tensors are averaged over it, since the supercell and its k-point often have less symmetry than the defect. Where they split like nuclei by more than that, the group found is too low. A shell is the nuclei of one element that lie about as far from the defect's middle and whose principal values match within about 5% of the largest, by symmetry or by chance. Its values are their mean, and its place, neighbours and axis are those of one of them. Only the defect's own atoms, those with the most spin and the most strongly coupled are given, and none that lies nearly as close to the defect's image in the next cell. The values are for one frozen structure, whose spin can be gathered on fewer atoms than ESR finds. A real centre that hops or tunnels between like distortions shows their average, and one on another of the host's sites may differ.", "approximate_point_group": "C1", "shells": [{"nucleus": "¹⁴N", "count": 1, "role": "the defect's own and the one with the most spin in HSE06", "place_Å": "0.29 1.44 0.18", "neighbours": "4 Y at 2.31 to 2.48 Å", "spin_on_each_atom": {"HSE06": 0.864, "DD-PBE0": 0.868, "r²SCAN": 0.843, "PBEsol": 0.777}, "spin_in_its_sphere_in_HSE06": {"s": 0.015, "p": 0.516}, "isotropic_a_MHz": {"HSE06": 13.2, "DD-PBE0": 13.3, "r²SCAN": 36.8, "PBEsol": 12.7}, "core's_part_of_a_in_HSE06_MHz": -36.6, "axial_b_MHz": {"HSE06": 35.9, "DD-PBE0": 36.0, "r²SCAN": 35.9, "PBEsol": 32.0}, "principal_values_in_HSE06_MHz": [84.9, -22.9, -22.4], "axis_of_b_in_HSE06": "0.61 -0.45 0.65", "quadrupole_coupling_eQVzz/h_MHz": {"HSE06": 6.49, "DD-PBE0": 6.52, "r²SCAN": 6.31, "PBEsol": 5.86}, "η_in_HSE06": 0.11}, {"nucleus": "¹⁹F", "count": 1, "role": "the defect's own", "place_Å": "-0.29 -1.44 -0.18", "from_the_nearest_atom_with_the_most_spin_Å": 2.96, "neighbours": "4 Y at 2.33 to 2.53 Å", "spin_on_each_atom": {"HSE06": 0.0, "DD-PBE0": 0.0, "r²SCAN": 0.0, "PBEsol": 0.0}, "spin_in_its_sphere_in_HSE06": {"p": 0.001}, "isotropic_a_MHz": {"HSE06": -2.29, "DD-PBE0": -2.34, "r²SCAN": -3.28, "PBEsol": -3.34}, "core's_part_of_a_in_HSE06_MHz": -0.84, "axial_b_MHz": {"HSE06": 3.05, "DD-PBE0": 3.04, "r²SCAN": 3.07, "PBEsol": 2.82}, "principal_values_in_HSE06_MHz": [-5.89, -4.79, 3.8], "axis_of_b_in_HSE06": "0.49 0.79 0.36"}, {"nucleus": "⁸⁹Y", "count": 1, "place_Å": "-1.30 2.83 -1.13", "from_the_nearest_atom_with_the_most_spin_Å": 2.48, "neighbours": "5 O at 2.21 to 2.32 Å and 1 N at 2.48 Å", "spin_on_each_atom": {"HSE06": 0.035, "DD-PBE0": 0.035, "r²SCAN": 0.032, "PBEsol": 0.031}, "spin_in_its_sphere_in_HSE06": {"s": 0.003, "p": 0.033, "d": 0.026, "f": 0.008}, "isotropic_a_MHz": {"HSE06": -20.1, "DD-PBE0": -20.7, "r²SCAN": -19.3, "PBEsol": -10.6}, "axial_b_MHz": {"HSE06": -6.72, "DD-PBE0": -6.77, "r²SCAN": -7.2, "PBEsol": -6.49}, "principal_values_in_HSE06_MHz": [-33.6, -13.5, -13.4], "axis_of_b_in_HSE06": "0.62 -0.54 0.57"}, {"nucleus": "¹⁷O", "count": 1, "place_Å": "2.50 1.55 2.23", "from_the_nearest_atom_with_the_most_spin_Å": 3.02, "neighbours": "4 Y at 2.26 to 2.35 Å", "spin_on_each_atom": {"HSE06": 0.031, "DD-PBE0": 0.03, "r²SCAN": 0.038, "PBEsol": 0.051}, "spin_in_its_sphere_in_HSE06": {"s": 0.001, "p": 0.027}, "isotropic_a_MHz": {"HSE06": -9.86, "DD-PBE0": -9.84, "r²SCAN": -12.3, "PBEsol": -9.02}, "core's_part_of_a_in_HSE06_MHz": 4.3, "axial_b_MHz": {"HSE06": -5.27, "DD-PBE0": -5.15, "r²SCAN": -6.48, "PBEsol": -7.94}, "principal_values_in_HSE06_MHz": [-20.4, -4.6, -4.57], "axis_of_b_in_HSE06": "0.73 0.29 0.62", "quadrupole_coupling_eQVzz/h_MHz": {"HSE06": 0.68, "DD-PBE0": 0.68, "r²SCAN": 0.81, "PBEsol": 0.84}, "η_in_HSE06": 0.33}, {"nucleus": "¹⁷O", "count": 1, "place_Å": "-0.23 1.64 -2.72", "from_the_nearest_atom_with_the_most_spin_Å": 2.95, "neighbours": "4 Y at 2.26 to 2.30 Å", "spin_on_each_atom": {"HSE06": 0.021, "DD-PBE0": 0.02, "r²SCAN": 0.025, "PBEsol": 0.035}, "spin_in_its_sphere_in_HSE06": {"s": 0.001, "p": 0.017}, "isotropic_a_MHz": {"HSE06": -4.45, "DD-PBE0": -4.42, "r²SCAN": -5.72, "PBEsol": -3.34}, "core's_part_of_a_in_HSE06_MHz": 2.88, "axial_b_MHz": {"HSE06": -3.73, "DD-PBE0": -3.62, "r²SCAN": -4.41, "PBEsol": -5.6}, "principal_values_in_HSE06_MHz": [-11.9, -0.77, -0.68], "axis_of_b_in_HSE06": "0.24 -0.15 0.96", "quadrupole_coupling_eQVzz/h_MHz": {"HSE06": -0.62, "DD-PBE0": -0.64, "r²SCAN": -0.67, "PBEsol": -0.51}, "η_in_HSE06": 0.07}, {"nucleus": "¹⁷O", "count": 1, "place_Å": "-2.33 3.96 -2.72", "from_the_nearest_atom_with_the_most_spin_Å": 4.64, "neighbours": "4 Y at 2.21 to 2.34 Å", "spin_on_each_atom": {"HSE06": 0.014, "DD-PBE0": 0.013, "r²SCAN": 0.018, "PBEsol": 0.026}, "spin_in_its_sphere_in_HSE06": {"s": 0.001, "p": 0.012}, "isotropic_a_MHz": {"HSE06": -5.71, "DD-PBE0": -5.69, "r²SCAN": -6.69, "PBEsol": -5.57}, "core's_part_of_a_in_HSE06_MHz": 1.98, "axial_b_MHz": {"HSE06": -2.45, "DD-PBE0": -2.34, "r²SCAN": -3.13, "PBEsol": -4.13}, "principal_values_in_HSE06_MHz": [-10.6, -3.27, -3.24], "axis_of_b_in_HSE06": "0.37 -0.50 0.78", "quadrupole_coupling_eQVzz/h_MHz": {"HSE06": -0.7, "DD-PBE0": -0.72, "r²SCAN": -0.75, "PBEsol": -0.6}, "η_in_HSE06": 0.75}, {"nucleus": "⁸⁹Y", "count": 1, "place_Å": "1.10 0.16 -1.56", "from_the_nearest_atom_with_the_most_spin_Å": 2.31, "neighbours": "4 O at 2.16 to 2.30 Å, 1 N at 2.31 Å and 1 F at 2.53 Å", "spin_on_each_atom": {"HSE06": -0.004, "DD-PBE0": -0.004, "r²SCAN": -0.006, "PBEsol": -0.004}, "spin_in_its_sphere_in_HSE06": {"s": -0.002, "p": -0.004, "d": -0.006, "f": 0.003}, "isotropic_a_MHz": {"HSE06": 8.39, "DD-PBE0": 8.56, "r²SCAN": 9.13, "PBEsol": 7.25}, "axial_b_MHz": {"HSE06": -0.2, "DD-PBE0": -0.21, "r²SCAN": -0.17, "PBEsol": -0.03}, "principal_values_in_HSE06_MHz": [8.74, 8.45, 8.0], "axis_of_b_in_HSE06": "0.62 -0.28 0.74"}, {"nucleus": "¹⁷O", "count": 1, "place_Å": "-2.66 1.19 -0.29", "from_the_nearest_atom_with_the_most_spin_Å": 2.99, "neighbours": "4 Y at 2.25 to 2.36 Å", "spin_on_each_atom": {"HSE06": 0.013, "DD-PBE0": 0.013, "r²SCAN": 0.016, "PBEsol": 0.022}, "spin_in_its_sphere_in_HSE06": {"p": 0.011}, "isotropic_a_MHz": {"HSE06": -2.74, "DD-PBE0": -2.75, "r²SCAN": -3.62, "PBEsol": -2.11}, "core's_part_of_a_in_HSE06_MHz": 1.84, "axial_b_MHz": {"HSE06": -2.5, "DD-PBE0": -2.45, "r²SCAN": -2.97, "PBEsol": -3.68}, "principal_values_in_HSE06_MHz": [-7.74, -0.27, -0.21], "axis_of_b_in_HSE06": "1.00 -0.01 0.09", "quadrupole_coupling_eQVzz/h_MHz": {"HSE06": -0.63, "DD-PBE0": -0.64, "r²SCAN": -0.68, "PBEsol": -0.57}, "η_in_HSE06": 0.25}], "agreement_between_methods": {"about": "Each is against HSE06. The overlap is 1 − Σ|s − s′|/Σ(|s| + |s′|) over all atoms, and is 1 where their spins are the same. The counts and the mean are over the shells above that have a principal value of 5 MHz or more in HSE06, and the mean is of the changes' sizes, in the principal value whose axis lies nearest to that of HSE06's largest. DD-PBE0 has nearly HSE06's share of exact exchange in this host, so their agreement is little test.", "DD-PBE0": {"overlap_of_the_atoms'_spins": 1.0, "shells_with_the_same_sign_of_a": "8 of 8", "same_strongest_shell": true, "mean_change_in_the_largest_principal_value_percent": 1}, "r²SCAN": {"overlap_of_the_atoms'_spins": 0.97, "shells_with_the_same_sign_of_a": "8 of 8", "same_strongest_shell": true, "mean_change_in_the_largest_principal_value_percent": 18}, "PBEsol": {"overlap_of_the_atoms'_spins": 0.91, "shells_with_the_same_sign_of_a": "8 of 8", "same_strongest_shell": true, "mean_change_in_the_largest_principal_value_percent": 20}}, "host_crystal": {"space_group": "Ia-3", "primitive_cell_Å": ["5.3045 5.3045 5.3045", "5.3045 -5.3045 -5.3045", "-5.3045 5.3045 -5.3045"], "supercell_matrix": [[-1, 1, 0], [0, -1, 1], [1, 2, 1]], "nearest_image_Å": 15}, "run_times": ["a rough start in PBEsol or PBEsol+U, an HSE06 relaxation, and the couplings in HSE06 and then in the three other methods, in VASP (160 atoms): 3,752 s on 32 vCPUs (AMD EPYC)."]}